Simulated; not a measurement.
{"formula": "RbHg2F5", "space_group": "Cmcm", "property": "spin–orbit splittings at the band edges", "method": {"name": "r²SCAN with spin–orbit coupling", "program": "dft", "known_error": "In our tests on 11 semiconductors with no atom heavier than tellurium, r²SCAN's split-off energies were typically 5% under the measured ones (in Carrier and Wei, arXiv:cond-mat/0403409), while its gaps are usually too narrow, and its spin splittings have had only one test against measurement (Sakano et al., arXiv:1205.3005)."}, "notes": ["The bands, and so the gap, were made self-consistent with spin–orbit coupling, with no atom moved.", "The crystal has an inversion, which with time reversal keeps every level twofold, so no band's spins are split.", "Coordinates of k are in the reciprocal axes of the conventional cell.", "The remaining notes are on the crystal's structure and ground state.", "The gap of a halide in r²SCAN is typically 25 to 35% too narrow, by our tests.", "With spin–orbit coupling a gap in r²SCAN is usually too narrow, so it needn't be nearer the real one than the gap without."], "values": {"r²SCAN_gap_without_the_coupling_eV": 1.83, "r²SCAN_gap_with_the_coupling_eV": 1.72, "valence_top_at": "near k = (0.38, 0.96, 0)", "conduction_bottom_at": "Γ", "valence_spin_splitting_meV": 0, "valence_spin_splitting_coefficient_α_eV_Å": 0, "conduction_spin_splitting_meV": 0, "conduction_spin_splitting_coefficient_α_eV_Å": 0}, "structure": {"cell": {"a": 4.558, "b": 12.034, "c": 11.187}, "sites": [["Rb", "4c", 0, 0.0819, 0.25], ["Hg", "8f", 0, 0.3598, 0.055], ["F", "4c", 0, 0.3123, 0.25], ["F", "8f", 0, 0.1748, 0.5007], ["F", "8f", 0, 0.4599, 0.6164]], "relaxed_in": "r²SCAN", "starting_structure": "a calculated one from the Alexandria database"}, "ground_state": {"method": "r²SCAN", "program": "dft", "energy_above_hull_meV_per_atom": 37, "magnetic_order": "none"}, "notes_on_the_results": {"notes": ["Without the coupling, neither edge is a threefold level that lies clear of the other bands, so no split-off energy is given."]}, "run_times": {"this_property": ["r²SCAN+SOC single point with band energies (16 atoms, 30 k-points, with a search for the band edges over many further k-points): 8 s on 16 vCPUs (AMD EPYC)."]}}